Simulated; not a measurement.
{"formula": "HfVSi", "space_group": "P4/nmm", "property": "phonon-limited electrical resistivity", "method": {"name": "Harmonic phonons and their coupling to the electrons by linear response in PBEsol, with spin–orbit coupling, and then the Boltzmann equation, whose result our own script scales to the converged plasma energy", "program": "dft", "known_error": "In our tests on 16 heavy metals it gave 0.6 to 1.3 times the measured resistivities, and typically 0.85 times."}, "notes": ["The mesh of phonons stands for a supercell 13 Å wide. The electrons' smearing of 0.4 eV, with which the phonons were calculated, can hide a weak charge-density wave. For the sums over the Fermi surface, the phonons and their coupling were interpolated onto a much denser mesh.", "The resistivity that is given without an axis is the inverse of the conductivity's mean over directions, the mean free path is a mean too, and the plasma energy a root mean square.", "In our tests on 19 superconductors, which were without spin–orbit coupling, λ in PBEsol missed the value inferred from experiment by a factor of 1.4 on average.", "It's in PBEsol since the DFT code's linear response in r²SCAN doesn't take spin–orbit coupling."], "caution": "Some of these results are doubtful; see the notes after them.", "values": {"resistivity_300K_microohm_cm": 18, "resistivity_by_axis_300K_microohm_cm": {"a": 15, "c": 31}, "resistivity_rise_300K_percent_per_K": 0.4, "resistivity_77K_microohm_cm": 1.8, "resistivity_of_8nm_wire_along_best_of_three_axes_300K_microohm_cm": 33, "current_weighted_mean_free_path_300K_nm": 9.9, "drude_lifetime_300K_fs": 21, "electronic_thermal_conductivity_by_wiedemann_franz_300K_W_per_m_K": 41, "plasma_energy_eV": 3.6, "plasma_energy_by_axis_eV": {"a": 4.0, "c": 2.7}, "root_mean_square_fermi_speed_1e6_m_per_s": 0.43, "states_of_both_spins_at_fermi_level_per_eV_per_atom": 0.42, "electron_phonon_coupling_lambda": 0.22, "transport_electron_phonon_coupling": 0.22, "phonon_energy_below_which_half_of_the_transport_coupling_lies_meV": 28, "phonon_energy_below_which_half_of_the_resistivity_at_77K_lies_meV": 16}, "structure": {"origin_choice": 2, "cell": {"a": 3.645, "c": 7.151}, "sites": [["Hf", "2c", 0.25, 0.25, 0.3607], ["V", "2a", 0.75, 0.25, 0], ["Si", "2c", 0.25, 0.25, 0.753]], "relaxed_in": "r²SCAN", "starting_structure": "a calculated one from the Materials Project"}, "ground_state": {"method": "r²SCAN", "program": "dft", "energy_above_hull_meV_per_atom": 0, "magnetic_order": "none"}, "notes_on_the_results": {"notes": ["The values aren't for the structure given, but for the one to which it relaxes again in PBEsol without spin–orbit coupling, where its volume is 1.9% smaller.", "In μΩ cm, the resistivity is 1207 times the transport coupling, λ_tr, over the square of the plasma energy in eV, times 0.90 for how fully 300 K excites the phonons, and times 0.97 for the rest: the current favours the states that scatter least, and the bands change within kT of the Fermi level. The rise with temperature and the value at 77 K are by Ziman's formula, which at 77 K lay 10 to 80% above the full Boltzmann equation in our tests.", "The wire is a square one along a, the best of three directions at right angles, whose walls scatter every electron diffusely. Wires in other directions may differ: in our two tests on cubic metals, they gave up to 7% more in NiAl, and about twice as much in ReO₃.", "The mean free path isn't scaled to the converged plasma energy, and its convergence with the mesh for the Fermi surface wasn't checked. With an eighth of the points on the mesh for the Fermi surface, the resistivity comes out 3% higher, and changes by up to 4% along single directions, and the wire's differs by 8%. The full mesh's density of states is within 3% of the converged one. The phonons' own mesh wasn't refined. At q = (0, 0, 0.5), q = (0.5, 0, 0), q = (0.5, 0, 0.5) and q = (0.5, 0.5, 0) in the reciprocal axes of the cell that is given, where a distortion would double the primitive cell, the phonons are merely interpolated, so an instability there could be missed.", "The remaining notes are on the crystal's structure and ground state.", "Learned potentials relaxed some other structures of this formula and put them higher, and DFT didn't calculate them, so one may still be lower."]}, "run_times": {"this_property": ["PBEsol single point, 2 runs (6 atoms): 9 s (100 k-points) and 15 s (968 k-points) on 4 vCPUs (AMD EPYC).", "PBEsol relaxation (6 atoms, 384 k-points, 6 steps): 16 s on 4 vCPUs (AMD EPYC).", "PBEsol+SOC DFPT electron–phonon coupling with its ground state, Boltzmann resistivity and Eliashberg equations (6 atoms, 486 k-points, 18-point q-mesh, 9,216-point fine k- and q-mesh): 81 min on 60 vCPUs (Intel Xeon).", "Together these used 81 vCPU-hours."]}}